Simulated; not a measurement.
{"material": "amorphous SiO₂/largely crystalline HfO₂ with an oxide layer of 75% B and 25% In", "family": "dipole layers between amorphous silica and largely crystalline hafnia", "design": {"dopant": "B", "codopant": "In", "share": 25}, "added_cations_1e14_per_cm2": {"B": 5.44, "In": 1.81}, "method": "Learned potentials made this structure. NEP89 quenched the two films, and PET-MAD relaxed them, and then, with every mass set to 25 u, melted the middle of the stack at 5000 K, held it at 3200 K for 4.5 ps, cooled it to 1400 K in 9 ps and then to 100 K, and relaxed it. r²SCAN at 500 eV (PAW, Γ point, dipole correction) then relaxed it for up to 12 steps, towards 0.12 eV/Å. Atoms tagged 0 stayed where the potentials put them, and those tagged 2 moved as one body. The undoped stacks' and crystalline oxides' values were calculated beforehand in the DFT code, with the same PAW files. A threshold shift is the vacuum step of a blank, which is the same stack with a layer of HfO₂, less this stack's.", "check_against_measurements": "This method missed its check: for six elements, differences between mean shifts were 0.32 V off, where 0.25 was allowed and predicting no change gives 0.44. That supports a large change's direction, and not its size. The other quantities are unchecked. No measured shift was compared for B. No measured shift was compared for In.", "limits": "There is no silicon channel, gate metal or fixed charge, and the layer was put at the interface by hand. The potentials have no explicit long-range electrostatics. PET-MAD's energies favour large dipoles more than r²SCAN's do, so it probably exaggerates differences between layers. The slab's free faces can set its gap. The melt's height is fixed by an assumed volume for each oxide, which the added thickness mostly repeats.", "note": "This is one small glass. Its step scatters from glass to glass by 0.6 to 1.2 V, depending on the layer, so only the mean of many is a prediction. A state's shares are as the DFT code divides it among the atoms, and another division would give other shares.", "zero_of_the_shifts": "The blank only adds HfO₂ to HfO₂, which should shift nothing, yet its vacuum step lies 0.26 ± 0.05 V from that of the stack with no layer, for an unknown cause. So the zero of these shifts is unsure by about that much, and those from the blank were mostly more negative than the measured ones. This layer's mean shift is negative from the blank and positive from the stack with no layer, so the calculation doesn't show which way it moves a threshold.", "threshold_shift_of_all_cells_V": {"mean": -0.153, "standard_error": 0.076, "cells": 126, "mean_from_the_stack_with_no_layer": 0.111}, "r2SCAN": {"vacuum_step_hafnia_less_silica_eV": -1.623, "slab_gap_eV": 3.685, "highest_filled_state_shares": {"Si": 0.0, "O": 0.94, "Hf": 0.05, "B": 0.01, "In": 0.0}, "lowest_empty_state_shares": {"Si": 0.03, "O": 0.53, "Hf": 0.05, "B": 0.03, "In": 0.37}, "threshold_shift_V": 0.007, "largest_force_left_eV_per_angstrom": 0.049, "dopants": {"B": {"effective_coordination_number": 3.11, "oxygen_bond_angstrom": 1.388, "share_of_its_oxygens_on_Si": 0.21, "share_of_its_oxygens_on_Hf": 0.74}, "In": {"effective_coordination_number": 3.38, "oxygen_bond_angstrom": 2.056, "share_of_its_oxygens_on_Si": 0.25, "share_of_its_oxygens_on_Hf": 0.62}}, "Si_O_Si_bridges": 43, "oxygens_on_one_Si": 10, "O_O_bonds": 0}, "structure_from_the_learned_potentials": {"cell_angstrom": [10.5, 10.5, 29.0], "elements": "Si O Si O O O O O O Si O O O O Si Si O Si O Si O O O O Si O Si Si O O Si O O Si Si Si O O O Si O Si O O O Si Si Si Si O O O O O O O O O O O Si Si O O Si O O Si O O O O Hf O O O O O O O O O O O Hf Hf Hf O Hf O O O O O Hf Hf O O Hf O Hf O O O Hf O O O O Hf Hf O O Hf O O O O Hf Hf O O Hf Hf O O Hf O O Hf O O O Hf Hf O O O Hf O Hf O Hf O O B B B O B In O O O O O O In O B B O O O", "tags": "11101010110010101110000110000110000010011010110111100110111000100001110011112122211211121222111221212222121122212221211121121112211112211221222211111111111111111111", "positions_angstrom": [[3.116, 8.201, 11.997], [0.01, 1.262, 10.716], [0.626, 7.375, 13.279], [9.895, 1.526, 6.35], [6.538, 3.432, 13.122], [2.95, 8.216, 5.627], [1.666, 8.501, 12.673], [3.954, 6.67, 9.052], [9.104, 2.941, 12.358], [10.135, 1.687, 12.273], [7.539, 0.433, 5.581], [5.524, 9.154, 5.552], [0.386, 6.41, 12.01], [8.316, 4.594, 7.993], [6.891, 9.064, 11.072], [4.426, 3.384, 8.875], [3.261, 6.56, 11.953], [7.192, 4.532, 9.165], [2.09, 2.603, 10.477], [0.412, 2.685, 6.892], [1.203, 8.597, 7.539], [1.874, 0.763, 8.517], [1.94, 2.366, 6.476], [6.916, 5.994, 9.839], [8.049, 6.308, 10.935], [10.326, 4.081, 6.328], [7.068, 9.426, 6.023], [8.041, 10.284, 8.622], [0.317, 2.795, 8.521], [5.656, 8.527, 10.174], [2.372, 1.626, 13.811], [9.375, 7.399, 7.573], [2.1, 6.208, 7.122], [9.219, 7.242, 5.955], [4.06, 9.236, 6.282], [2.875, 1.327, 7.327], [0.95, 2.067, 13.177], [3.12, 4.274, 8.547], [8.546, 5.795, 5.63], [7.736, 3.759, 12.058], [4.333, 8.775, 12.852], [1.636, 7.568, 6.349], [7.992, 7.865, 11.294], [5.764, 4.244, 8.522], [7.483, 3.543, 10.445], [3.341, 2.85, 11.448], [8.265, 1.59, 6.458], [4.286, 8.239, 9.333], [0.27, 6.543, 10.423], [4.596, 2.95, 10.44], [7.62, 10.199, 10.158], [0.289, 7.352, 5.422], [3.415, 0.221, 6.283], [9.372, 5.814, 10.143], [3.159, 8.71, 10.438], [9.588, 9.929, 8.286], [7.909, 5.392, 12.268], [3.444, 1.69, 12.578], [9.452, 0.438, 13.006], [7.849, 1.303, 8.037], [10.303, 8.498, 8.336], [2.657, 5.803, 8.596], [1.472, 5.836, 9.668], [7.112, 9.356, 7.655], [8.732, 4.411, 6.449], [4.313, 8.902, 7.833], [8.168, 8.371, 5.421], [1.05, 1.787, 9.563], [9.341, 0.542, 17.986], [0.1, 8.063, 9.863], [4.19, 2.051, 7.973], [7.878, 3.098, 5.956], [4.123, 10.156, 18.114], [4.738, 10.341, 16.275], [0.998, 5.903, 19.879], [7.793, 8.4, 19.516], [0.758, 4.265, 23.578], [6.821, 9.606, 12.591], [4.26, 4.266, 23.578], [0.759, 9.515, 23.578], [9.511, 1.856, 21.569], [3.988, 0.729, 19.877], [2.962, 3.739, 18.786], [7.76, 9.514, 23.578], [7.858, 9.52, 17.525], [2.776, 6.486, 15.693], [6.091, 7.207, 19.317], [4.261, 9.514, 23.578], [0.686, 9.911, 18.038], [6.01, 9.832, 21.758], [6.008, 1.858, 21.569], [9.511, 9.831, 21.758], [4.511, 8.409, 19.335], [3.873, 5.558, 14.053], [2.575, 7.469, 19.443], [2.509, 8.364, 23.149], [4.256, 7.074, 23.516], [9.64, 8.476, 17.7], [9.511, 3.114, 23.151], [2.392, 0.882, 17.815], [4.26, 5.699, 22.048], [7.762, 4.265, 23.579], [7.762, 7.073, 23.519], [4.261, 1.824, 23.525], [9.557, 7.372, 19.409], [2.509, 4.583, 21.76], [0.743, 8.457, 19.665], [2.49, 8.509, 15.361], [9.511, 4.578, 21.756], [6.01, 3.114, 23.152], [9.511, 8.363, 23.15], [1.988, 4.404, 16.242], [0.76, 7.072, 23.522], [4.261, 0.452, 22.053], [2.504, 7.11, 21.565], [4.438, 5.77, 19.864], [0.761, 1.824, 23.524], [6.588, 7.911, 17.309], [8.446, 9.5, 13.767], [1.159, 4.772, 18.194], [2.512, 1.862, 21.57], [5.869, 2.561, 18.813], [9.438, 1.91, 19.441], [2.51, 3.116, 23.153], [0.7, 0.677, 19.891], [7.606, 1.174, 19.928], [2.36, 1.913, 19.481], [6.011, 4.582, 21.76], [6.011, 7.107, 21.566], [4.856, 4.22, 18.425], [7.881, 5.776, 19.778], [0.572, 3.051, 18.965], [8.432, 3.579, 18.925], [7.761, 0.449, 22.051], [0.759, 5.701, 22.049], [4.336, 3.997, 16.348], [1.258, 6.443, 14.43], [7.76, 1.823, 23.52], [0.761, 0.451, 22.052], [0.74, 9.994, 16.022], [7.762, 5.698, 22.049], [9.513, 7.107, 21.567], [6.01, 8.364, 23.148], [2.511, 9.835, 21.761], [6.757, 6.171, 15.52], [3.067, 3.617, 15.858], [6.515, 1.365, 19.08], [8.606, 4.886, 18.942], [6.262, 0.225, 18.331], [5.98, 6.794, 16.523], [4.513, 9.116, 14.784], [4.667, 7.25, 16.012], [2.404, 6.371, 17.729], [3.162, 4.238, 12.238], [2.407, 0.12, 14.402], [2.932, 2.613, 14.971], [9.763, 8.061, 13.766], [5.818, 4.74, 14.488], [2.502, 8.927, 18.038], [1.804, 9.715, 15.276], [3.401, 5.47, 12.73], [9.613, 5.542, 18.218], [7.83, 9.8, 15.583], [5.817, 5.827, 17.733]]}, "structure_after_r2SCAN": {"cell_angstrom": [10.5, 10.5, 29.0], "elements": "Si O Si O O O O O O Si O O O O Si Si O Si O Si O O O O Si O Si Si O O Si O O Si Si Si O O O Si O Si O O O Si Si Si Si O O O O O O O O O O O Si Si O O Si O O Si O O O O Hf O O O O O O O O O O O Hf Hf Hf O Hf O O O O O Hf Hf O O Hf O Hf O O O Hf O O O O Hf Hf O O Hf O O O O Hf Hf O O Hf Hf O O Hf O O Hf O O O Hf Hf O O O Hf O Hf O Hf O O B B B O B In O O O O O O In O B B O O O", "tags": "11101010110010101110000110000110000010011010110111100110111000100001110011112122211211121222111221212222121122212221211121121112211112211221222211111111111111111111", "positions_angstrom": [[3.089, 8.287, 11.888], [0.07, 1.257, 10.71], [0.686, 7.425, 13.246], [9.895, 1.526, 6.35], [6.618, 3.366, 13.098], [2.95, 8.216, 5.627], [1.653, 8.588, 12.589], [3.954, 6.67, 9.052], [9.2, 2.988, 12.307], [10.21, 1.72, 12.249], [7.539, 0.433, 5.581], [5.524, 9.154, 5.552], [0.43, 6.42, 12.011], [8.316, 4.594, 7.993], [6.85, 9.068, 11.075], [4.426, 3.384, 8.875], [3.243, 6.651, 11.84], [7.192, 4.532, 9.157], [2.118, 2.643, 10.436], [0.412, 2.685, 6.892], [1.203, 8.597, 7.539], [1.874, 0.763, 8.517], [1.94, 2.366, 6.476], [6.917, 5.991, 9.845], [8.035, 6.314, 10.95], [10.326, 4.081, 6.328], [7.068, 9.426, 6.023], [8.041, 10.284, 8.622], [0.317, 2.795, 8.521], [5.64, 8.509, 10.166], [2.481, 1.71, 13.736], [9.375, 7.399, 7.573], [2.1, 6.208, 7.122], [9.219, 7.242, 5.955], [4.06, 9.236, 6.282], [2.875, 1.327, 7.327], [1.02, 2.101, 13.157], [3.12, 4.274, 8.547], [8.546, 5.795, 5.63], [7.787, 3.731, 12.025], [4.34, 8.873, 12.663], [1.636, 7.568, 6.349], [7.95, 7.866, 11.345], [5.764, 4.244, 8.522], [7.521, 3.537, 10.419], [3.366, 2.928, 11.392], [8.265, 1.59, 6.458], [4.276, 8.241, 9.311], [0.273, 6.548, 10.429], [4.644, 2.983, 10.428], [7.617, 10.175, 10.16], [0.289, 7.352, 5.422], [3.415, 0.221, 6.283], [9.368, 5.822, 10.184], [3.11, 8.776, 10.327], [9.588, 9.929, 8.286], [7.874, 5.378, 12.272], [3.528, 1.776, 12.5], [9.5, 0.469, 12.946], [7.849, 1.303, 8.037], [10.303, 8.498, 8.336], [2.657, 5.803, 8.596], [1.454, 5.839, 9.647], [7.112, 9.356, 7.655], [8.732, 4.411, 6.449], [4.313, 8.902, 7.833], [8.168, 8.371, 5.421], [1.075, 1.801, 9.55], [9.556, 0.732, 17.743], [0.08, 8.065, 9.868], [4.19, 2.051, 7.973], [7.878, 3.098, 5.956], [4.323, 10.339, 17.865], [4.955, 10.518, 16.041], [1.189, 6.098, 19.632], [7.993, 8.579, 19.314], [0.965, 4.457, 23.325], [6.785, 9.631, 12.6], [4.466, 4.457, 23.325], [0.966, 9.706, 23.326], [9.718, 2.048, 21.316], [4.188, 0.915, 19.628], [3.163, 3.92, 18.564], [7.966, 9.705, 23.325], [8.054, 9.715, 17.363], [3.044, 6.627, 15.504], [6.301, 7.378, 19.071], [4.468, 9.706, 23.326], [0.88, 10.068, 17.818], [6.217, 10.023, 21.506], [6.215, 2.05, 21.316], [9.718, 10.022, 21.505], [4.722, 8.58, 19.073], [4.08, 5.668, 13.854], [2.784, 7.655, 19.204], [2.716, 8.555, 22.896], [4.463, 7.265, 23.263], [9.824, 8.659, 17.493], [9.717, 3.306, 22.898], [2.59, 1.062, 17.564], [4.467, 5.89, 21.795], [7.969, 4.456, 23.326], [7.969, 7.264, 23.266], [4.468, 2.016, 23.273], [9.764, 7.54, 19.166], [2.716, 4.775, 21.507], [0.941, 8.639, 19.438], [2.758, 8.616, 15.196], [9.717, 4.77, 21.503], [6.217, 3.305, 22.899], [9.717, 8.555, 22.897], [2.157, 4.547, 16.047], [0.967, 7.264, 23.27], [4.468, 0.644, 21.8], [2.711, 7.301, 21.312], [4.654, 5.948, 19.625], [0.967, 2.015, 23.272], [6.845, 8.055, 17.097], [8.514, 9.508, 13.656], [1.35, 4.946, 17.953], [2.718, 2.053, 21.318], [6.055, 2.74, 18.57], [9.643, 2.104, 19.187], [2.717, 3.307, 22.9], [0.904, 0.863, 19.646], [7.814, 1.372, 19.674], [2.559, 2.089, 19.227], [6.218, 4.773, 21.508], [6.218, 7.299, 21.314], [5.051, 4.403, 18.197], [8.09, 5.945, 19.516], [0.778, 3.247, 18.756], [8.635, 3.758, 18.625], [7.968, 0.64, 21.798], [0.966, 5.892, 21.796], [4.501, 4.175, 16.131], [1.422, 6.569, 14.388], [7.967, 2.014, 23.268], [0.968, 0.643, 21.799], [0.923, 10.039, 15.809], [7.969, 5.89, 21.796], [9.72, 7.298, 21.314], [6.217, 8.556, 22.896], [2.718, 10.027, 21.509], [7.002, 6.323, 15.286], [3.226, 3.755, 15.682], [6.702, 1.553, 18.851], [8.808, 5.067, 18.66], [6.438, 0.398, 18.134], [6.23, 6.957, 16.293], [4.77, 9.304, 14.531], [4.937, 7.426, 15.77], [2.654, 6.524, 17.524], [3.163, 4.336, 12.131], [2.614, 0.204, 14.268], [3.065, 2.699, 14.872], [9.812, 8.066, 13.748], [6.028, 4.857, 14.336], [2.699, 9.106, 17.816], [2.018, 9.775, 15.104], [3.482, 5.564, 12.593], [9.819, 5.728, 17.95], [7.954, 9.958, 15.43], [6.027, 5.98, 17.483]]}, "run_times": ["melt and quench of 2 cells with the learned potential PET-MAD, 64 runs (164 atoms): 2,029 to 5,369 s each on 4 vCPUs (AMD EPYC, Intel Xeon).", "r²SCAN relaxation, 127 runs (164 atoms): 110 to 740 s each on 16 vCPUs (AMD EPYC, Intel Xeon).", "HSE06 single point, 4 runs (164 atoms): 589 to 679 s each on 16 vCPUs (AMD EPYC)."]}